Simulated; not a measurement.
{"formula": "VMnRu2", "space_group": "P4/mmm", "property": "Bader charges", "method": {"name": "r²SCAN, with Bader's analysis of the density", "program": "our DFT code", "known_error": "In our tests on over 100 crystals, our DFT code's and VASP's mean charges of an element differed by 0.01 e in the median, and by about 0.3 e at most, in perchlorates, where our DFT code's match a calculation with all the electrons."}, "notes": ["A Bader charge is not an oxidation state: in a salt it's usually smaller, and in an alloy it also counts how the atoms share the space.", "Our own script averages the atoms' charges, and gives any maximum of the density on a bond between two like atoms of a non-metal or metalloid to those atoms.", "Electrons between the atoms, as in an electride, count as an atom's unless the density has a maximum there.", "The remaining notes are on the crystal's structure and ground state.", "r²SCAN can give a metal moments that are too large, or that the real one lacks, and can choose the wrong order."], "values": {"mean_charges_e": {"V": 1.16, "Mn": 0.66, "Ru": -0.91}, "mean_basin_volumes_Å3": {"V": 9.3, "Mn": 10.1, "Ru": 17.1}}, "structure": {"cell": {"a": 4.195, "c": 3.041}, "sites": [["V", "1a", 0, 0, 0], ["Mn", "1c", 0.5, 0.5, 0], ["Ru", "2e", 0, 0.5, 0.5]], "relaxed_in": "r²SCAN", "starting_structure": "a calculated one from the Open Quantum Materials Database"}, "ground_state": {"method": "r²SCAN", "program": "our DFT code", "energy_above_hull_meV_per_atom": 8, "magnetic_order": "ferromagnetic"}, "notes_on_the_results": {"notes": ["The remaining notes are on the crystal's structure and ground state.", "The crystal lies 8 meV per atom above another structure of this formula, one from the Materials Project in space group Fm-3m."]}, "run_times": {"this_property": ["Our DFT code, r²SCAN single point with Bader charges (4 atoms, 3,840 k-points, spin-polarised): 83 s on 4 vCPUs (AMD EPYC)."]}}